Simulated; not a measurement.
{"formula": "C17H16F2O2", "space_group": "P-1", "property": "band gap", "method": {"name": "HSE06, without phonons or spin–orbit coupling, but for the values that name the coupling", "program": "dft", "known_error": "In our tests on crystals of molecules or rare-gas atoms, HSE06's gap was 2 to 4.6 eV narrower than our G₀W₀'s and 3.8 narrower than one measured band gap, though 0.3 above one edge of absorption."}, "notes": ["Coordinates of k are in the reciprocal axes of the conventional cell."], "caution": "The crystal's structure or ground state is in some doubt; see the notes after the results.", "structure": {"cell": {"a": 5.926, "b": 10.258, "c": 11.963, "alpha": 80.61, "beta": 85.01, "gamma": 74.03}, "sites": [["C", "2i", 0.0226, 0.2179, 0.0841], ["C", "2i", 0.0181, 0.6183, 0.1529], ["C", "2i", 0.0622, 0.1164, 0.178], ["C", "2i", 0.0608, 0.5064, 0.2385], ["C", "2i", 0.0842, 0.9701, 0.8014], ["C", "2i", 0.1577, 0.7654, -0.0105], ["C", "2i", 0.2036, 0.6528, 0.0853], ["C", "2i", 0.2633, 0.9607, 0.8716], ["C", "2i", 0.2945, 0.8741, 0.4796], ["C", "2i", 0.2883, 0.4252, 0.2587], ["C", "2i", 0.2942, 0.8584, 0.9642], ["C", "2i", 0.3357, 0.3073, 0.3533], ["C", "2i", 0.4096, 0.3477, 0.4596], ["C", "2i", 0.4323, 0.5725, 0.1069], ["C", "2i", 0.4732, 0.46, 0.1913], ["C", "2i", 0.4689, 0.7277, 0.3373], ["C", "2i", 0.4826, 0.2265, 0.5532], ["H", "2i", 0.0844, 0.5196, 0.7094], ["H", "2i", 0.1135, 0.061, 0.4478], ["H", "2i", 0.1306, 0.2894, 0.0689], ["H", "2i", 0.16, 0.3194, 0.8613], ["H", "2i", 0.1997, 0.1058, 0.2353], ["H", "2i", 0.1783, 0.271, 0.3745], ["H", "2i", 0.2633, 0.4253, 0.4923], ["H", "2i", 0.327, 0.6771, 0.3517], ["H", "2i", 0.3456, 0.1722, 0.5717], ["H", "2i", 0.3732, 1.0307, 0.856], ["H", "2i", 0.3486, 0.6032, 0.7955], ["H", "2i", 0.3738, 0.3445, 0.6914], ["H", "2i", 0.4193, 0.8141, 0.2697], ["H", "2i", 0.4216, 0.4046, 0.9459], ["H", "2i", 0.4445, 0.6053, 0.5625], ["H", "2i", 0.4755, 0.2224, 0.326], ["O", "2i", 0.1358, 0.8383, 0.5394], ["O", "2i", 0.2782, 1.0012, 0.4335], ["F", "2i", 0.0538, 0.0677, 0.7095], ["F", "2i", 0.4653, 0.8511, 0.0344]], "relaxed_in": "r²SCAN+rVV10", "starting_structure": "a measured one from the Crystallography Open Database"}, "values": {"band_gap_eV": 4.49, "gap_type": "indirect", "valence_top_at": "zone-boundary point k = (0, 0.5, 0.5)", "conduction_bottom_at": "zone-boundary point k = (0.5, 0, 0.5)", "least_direct_gap_eV": 4.52, "least_direct_gap_at": "zone-boundary point k = (0.5, 0, 0.5)", "band_gap_with_spin_orbit_eV": 4.49}, "ground_state": {"method": "r²SCAN+rVV10", "program": "dft", "energy_above_hull_meV_per_atom": 174, "band_gap_eV": 3.76, "magnetic_order": "none"}, "notes_on_the_results": {"notes": ["Spin–orbit coupling doesn't change the gap in r²SCAN on this structure, and so is taken not to change HSE06's.", "The remaining notes are on the crystal's structure and ground state.", "The crystal's relaxation moved far from the starting structure.", "Its volume ends 8% smaller than in the measured structure from which it began. The calculation leaves out thermal and zero-point expansion."]}, "run_times": {"this_property": ["HSE06 single point with band energies (74 atoms, 12 k-points, bands at 5 k-points): 66 s on 32 vCPUs (Intel Xeon).", "r²SCAN single point, 2 runs (74 atoms): 17 s (16 k-points) and 39 s (72 k-points) on 16 vCPUs (Intel Xeon).", "r²SCAN single point with band energies, 3 runs (74 atoms, 16 k-points): from 22 s (bands at 15 k-points) to 47 s (bands at 48 k-points) on 16 vCPUs (Intel Xeon), summing to 1.8 min.", "r²SCAN+SOC single point with band energies (74 atoms, 16 k-points, with a search for the band edges over many further k-points): 52 s on 16 vCPUs (Intel Xeon).", "Together these used 92 vCPU-minutes.", "Of these, the runs added for a study of the band edges with spin–orbit coupling (methods run: r²SCAN, r²SCAN+SOC) used 57 vCPU-minutes.", "A calculation may also rest on runs that weren't added for it."]}}